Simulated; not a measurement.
{"material": "amorphous Si₆₉Al₃₁ oxynitride with 40% N", "nominal_atomic_percent": {"Al": 12.22, "N": 24.24, "O": 36.35, "Si": 27.19}, "how_its_cells_were_made": "The learned potential PET-MAD-S 1.6 cooled 6 melts of about 99 atoms (starting temperature 3500 to 4400 K) at 77 to 97 K/ps, with its pressure corrected to DFT's, to 45% of their starting temperature, and then to 300 K in a few ps. VASP, in r²SCAN+rVV10 without spin, then relaxed each glass's atoms and volume at 0 K. Springs kept the hot anions from pairing. So fast a quench leaves more disorder than a real glass has, and the composition may really crystallise or unmix.", "cells": 6, "density": {"method": "The volume that VASP's r²SCAN+rVV10 gave after the learned potential's quench.", "known_error": "It was 4% from the measured density (root mean square) in 45 oxide glasses and dense films.", "g_per_cm3": 2.88}, "thermal_conductivity": {"method": "Calculated by the harmonic theory of Allen and Feldman, in r²SCAN+rVV10 without spin, by our plane-wave PAW DFT code. That relaxed each cell's atoms again at its volume, to 0.003 eV/Å, and found its force constants by perturbation theory, at 500 eV and Γ. They were interpolated to 4×4×4 wavevectors, with the long-ranged forces of the Born charges. A mode's diffusivity sums its couplings to the others by the heat flux, and we gave that sum's delta function a Gaussian's standard deviation of 1.6 to 1.7 meV, which is four spacings of the lower half of the modes. The modes have Bose–Einstein statistics, and the structure is frozen at every temperature. Anharmonicity, the long free paths of sound waves, any electrons' heat and a film's interfaces are left out.", "known_error": "It usually reads low, and it failed its check on films. For about 55 bulk oxide glasses at room temperature, it gave a median 0.8 of the measured value, and 0.65 to 1.1 for eight in ten. About a quarter of those were measured as diffusivities, which we multiplied by our own heat capacities. For 19 oxide and nitride films the median was 0.8 too, but that range was 0.5 to 1.6, and it predicted the changes between one laboratory's films no better than assuming none. In–Zn and In–Ga–Zn oxides read 0.45 to 0.75, and no oxide of Hf or Zr could be checked. Other temperatures are nearly unchecked, and the cold values can be much lower still, as Si₃N₄'s was at 100 K.", "numerical_tests": "In tests on three to fourteen oxide cells each, other k-points, a higher cutoff or HSE06 moved the value at 300 K by under 2%. Twice the atoms moved Al₂O₃'s by 2%, and SiO₂'s by −1 ± 8%. VASP's force constants, with our own sum, agreed within 3% in two cells.", "cautions": ["Some of these results are doubtful; see the notes after them."], "at_300_k_w_per_m_k": 1.22, "its_standard_error_over_the_cells": 0.02, "by_cell_at_300_k_w_per_m_k": {"1": 1.31, "2": 1.17, "3": 1.24, "4": 1.18, "5": 1.2, "6": 1.22}, "thermal_diffusivity_at_300_k_mm2_per_s": 0.583, "by_temperature_w_per_m_k": {"100 K": 0.481, "150 K": 0.752, "200 K": 0.956, "250 K": 1.11, "300 K": 1.22, "400 K": 1.38, "500 K": 1.47, "600 K": 1.53}, "notes_on_the_results": {"cautions": ["In cells 1, 2 and 6, halving or doubling the Gaussian changes the value at 100 K by 10 to 12%."]}}, "minimum_thermal_conductivity": {"method": "Cahill and Pohl's formula, for comparison, with the speeds of sound from Voigt's averages of VASP's r²SCAN+rVV10 elastic constants. For those a learned potential proposed how the ions follow a strain.", "known_error": "For about 75 oxides and nitrides, the value at 300 K was a median 1.0 times the measured one, and 0.7 to 1.6 for eight in ten. Such cells' Young's moduli average about a fifth under the measured ones, so the speeds are probably a tenth low.", "longitudinal_and_transverse_speeds_km_per_s": [8.0, 4.74], "at_300_k_w_per_m_k": 1.4, "at_high_temperature_w_per_m_k": 1.9}, "thermodynamics": {"method": "Our harmonic sums over the same r²SCAN+rVV10 modes of our DFT code, at constant volume.", "known_error": "They weren't checked against measurements. They leave out anharmonicity, expansion, the glass transition and the configurational entropy.", "heat_capacity_j_per_g_k": {"100 K": 0.206, "150 K": 0.365, "200 K": 0.507, "250 K": 0.628, "300 K": 0.729, "400 K": 0.878, "500 K": 0.977, "600 K": 1.04}, "vibrational_entropy_at_300_k_j_per_k_and_mole_of_atoms": 11.9, "zero_point_energy_mev_per_atom": 104.0}, "vibrations": {"method": "Our sums over the same harmonic r²SCAN+rVV10 modes and Allen–Feldman diffusivities of our DFT code, with the cells pooled. A participation ratio is 1 where all atoms share a mode's energy equally.", "known_error": "They weren't checked against measurements. In four cells of various glasses, VASP's wavenumbers agreed within about 5 cm⁻¹ (root mean square). So small a cell describes the lowest band poorly, and overstates a localised mode's participation ratio.", "columns": ["per cent of the modes", "their mean diffusivity in mm²/s", "per cent of the conductivity at 300 K", "their mean participation ratio at Γ", "per cent of the infrared intensity at Γ, by the Born charges of every cell"], "by_wavenumber_per_cm": {"0 to 100": [2.0, 1.541, 8.7, 0.31, 0.1], "100 to 200": [9.8, 0.816, 22.3, 0.47, 0.9], "200 to 300": [13.0, 0.688, 23.1, 0.46, 2.1], "300 to 400": [13.6, 0.593, 18.8, 0.49, 4.9], "400 to 500": [11.6, 0.489, 11.5, 0.47, 7.6], "500 to 600": [8.7, 0.426, 6.3, 0.41, 7.5], "600 to 700": [8.4, 0.348, 4.1, 0.37, 8.1], "700 to 800": [7.9, 0.227, 2.0, 0.27, 12.7], "800 to 900": [7.5, 0.215, 1.4, 0.22, 17.9], "900 to 1000": [6.3, 0.216, 0.9, 0.17, 16.7], "1000 to 1100": [6.3, 0.227, 0.7, 0.15, 13.3], "1100 to 1200": [4.0, 0.249, 0.4, 0.11, 6.7], "1200 to 1300": [0.9, 0.105, 0.0, 0.03, 1.2], "1300 to 1400": [0.1, 0.03, 0.0, 0.02, 0.3]}}, "dielectric_response": {"method": "Perturbation theory in r²SCAN+rVV10 by our DFT code, on a shifted 2×2×2 mesh, with the ions' part from the harmonic modes at Γ. One soft mode can dominate that part in a cell, so these are medians over every cell.", "known_error": "These weren't themselves checked against measurements. In 356 oxide cells both constants were a median 2% above those of a method in VASP, whose static constant erred by about 25% against measured oxides. That one was 1.6 to 1.8 times too high for five of nine films with much La or Zr, and only 0.4 to 0.6 of the four highest measured constants, those of Nb₂O₅, SrTa₂O₆, LaLuO₃ and a bismuth borate.", "electronic_dielectric_constant": 3.12, "static_dielectric_constant": 7.14, "mean_born_charges_e": {"Al": 2.82, "N": -2.2, "O": -1.87, "Si": 3.2}}, "run_times": ["r²SCAN+rVV10 relaxation, perturbation theory with a field and Allen–Feldman sums in our DFT code, 6 runs (99 atoms): 221 to 353 s each on 16 vCPUs (AMD EPYC)."]}